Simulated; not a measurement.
{"formula": "Mg14ZnSb", "space_group": "P-6m2", "property": "Mössbauer parameters", "of": {"nucleus": "121Sb"}, "method": {"name": "r²SCAN", "program": "dft", "known_error": "In our tests its isomer shifts missed 16 measured ones by 0.5 mm/s on average, and its quadrupole couplings missed 83 measured ones of various elements, three of them Sb's, by 10% in the median."}, "notes": ["The parameters are for atoms at rest. Velocities are for the γ ray of 37.13 keV. The coupling is eQVzz, for the ground level's tabulated quadrupole moment Q of −543 mb (Stone, IAEA, INDC(NDS)-0833, 2021).", "The isomer shift is against InSb, from the density at the nucleus by a straight line that is fitted to the measured shifts of 16 sites. In our tests that line put InSb itself at +0.47 mm/s, and not at zero. How well it ranks similar crystals hasn't been tested.", "Spin–orbit coupling is left out, which can move the gradients at and beside Sb. In our tests it moved some heavy elements' by next to nothing, and Bi's in Bi₂Se₃ by over half."], "caution": "Some of these results are doubtful; see the notes after them.", "structure": {"cell": {"a": 6.289, "c": 10.243}, "sites": [["Mg", "2g", 0, 0, 0.2507], ["Mg", "3j", 0.8344, 0.1656, 0], ["Mg", "3k", 0.8334, 0.1666, 0.5], ["Mg", "6n", 0.4995, 0.5005, 0.2435], ["Zn", "1c", "1/3", "2/3", 0], ["Sb", "1d", "1/3", "2/3", 0.5]], "relaxed_in": "r²SCAN", "starting_structure": "a calculated one from the Alexandria database"}, "values": {"sites": {"Sb": {"isomer_shift_mm_per_s": -1.01, "quadrupole_coupling_mm_per_s": -3.78, "Vzz_1e21_V_per_m2": 8.62, "asymmetry": 0, "Vzz_axis": "along c"}}}, "ground_state": {"method": "r²SCAN", "program": "dft", "energy_above_hull_meV_per_atom": 68, "magnetic_order": "none"}, "notes_on_the_results": {"notes": ["At Sb, a coarser mesh of k-points changes the quadrupole coupling by 0.77 mm/s.", "By Löwdin's projections, Sb's valence shell holds 1.92 s and 4.72 p electrons, of which the p orbital along the axis of Vzz holds 1.53 electrons, and the two across it 1.59 each on average. These counts move charge from anions to cations, so they compare only between sites with like neighbours, and to about 0.03 electron. In our tests an imbalance of under 0.2 electron followed the gradient poorly. In a few test crystals an s electron was worth about −19 mm/s of shift, and a p electron +1.", "The remaining notes are on the crystal's structure and ground state.", "Learned potentials relaxed some other structures of this formula and put them higher, and DFT didn't calculate them, so one may still be lower."]}, "run_times": {"this_property": ["r²SCAN single point with electric field gradients (16 atoms, 700 k-points): 13 s on 16 vCPUs (AMD EPYC).", "r²SCAN single point with electric field gradients (16 atoms, 320 k-points): 23 s on 4 vCPUs (AMD EPYC).", "r²SCAN single point (16 atoms, 847 k-points): 23 s on 16 vCPUs (AMD EPYC).", "Together these used 11 vCPU-minutes."]}}